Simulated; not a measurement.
{"formula": "Cr2ZrTe4", "space_group": "C2/m", "property": "plasma frequency and Fermi velocity", "method": {"name": "r²SCAN+rVV10", "program": "The DFT code and BoltzTraP2 26.3.1", "known_error": "In our tests on 28 metals, its plasma frequencies missed the measured ones by 13% in the median and were mostly too high, most of all in the magnets Fe and FeSn, at 1.7 and 2.6 times the measured."}, "notes": ["BoltzTraP2 interpolated the bands from 2503 irreducible k-points. The sums over the Fermi surface are at 300 K, without spin–orbit coupling. The plasma frequency is Drude's, unscreened. All electrons are taken to have one mean free path λ, which isn't calculated. Correlations that make electrons heavier are left out.", "These are the figures of the magnetic order that is given, and can change much with that order.", "The remaining notes are on the crystal's structure and ground state.", "r²SCAN+rVV10 can give a metal moments that are too large, or that the real one lacks, and can choose the wrong order.", "r²SCAN puts the magnetic metals Cr, Fe and Co too low in energy beside many of their compounds, so this crystal's energy above the hull may be too high."], "structure": {"cell": {"a": 14.764, "b": 3.978, "c": 7.104, "beta": 118.1}, "sites": [["Cr", "4i", 0.257, 0, 0.2767], ["Zr", "2a", 0, 0, 0], ["Te", "4i", 0.1261, 0, 0.4567], ["Te", "4i", 0.3641, 0, 0.0338]], "relaxed_in": "r²SCAN+rVV10", "starting_structure": "a calculated one from the Alexandria database"}, "values": {"plasma_frequency_eV": 2.56, "rms_fermi_velocity_1e5_m_per_s": 4.24, "resistivity_times_mean_free_path_1e-16_ohm_m2": 34.0, "lowest_plasma_frequency_eV": 1.17, "highest_plasma_frequency_eV": 3.26, "resistivity_times_mean_free_path_along_best_axis_1e-16_ohm_m2": 21.2, "resistivity_times_mean_free_path_along_worst_axis_1e-16_ohm_m2": 128, "spin_polarisation_of_current_percent": 55}, "ground_state": {"method": "r²SCAN+rVV10", "program": "dft", "energy_above_hull_meV_per_atom": 35, "magnetic_order": "ferromagnetic"}, "notes_on_the_results": {"notes": ["The plasma frequency is 3.26 eV along b, 2.76 at 29° from [101] and 1.17 at 14° from [10−1], with a root mean square of 2.56.", "The resistivity times λ is 21.2 × 10⁻¹⁶ Ω m² along b, 30.3 at 29° from [101] and 128 at 13° from [10−1], with a harmonic mean of 34.0.", "The mean plasma frequency is 2.25 eV for the majority spin and 1.21 eV for the minority spin, which add in squares. In these sums the two spins have 0.31 and 0.06 states per eV and atom, with root-mean-square velocities of 4.06 and 5.10 × 10⁵ m/s. With one relaxation time, the current's spin polarisation is 55%, in favour of the majority spin."]}, "run_times": {"this_property": ["r²SCAN+rVV10 single point with band energies, 9 runs (7 atoms, 512 k-points, spin-polarised): from 19 s (bands at 112 k-points) to 54 s (bands at 814 k-points) on 16 vCPUs (AMD EPYC), summing to 5.6 min.", "BoltzTraP2, band interpolation and Boltzmann transport, 4 runs (7 atoms): from 3 s (6 bands, 112 irreducible k-points) to 35 s (7 bands, 2,503 irreducible k-points) on 4 vCPUs (AMD EPYC), summing to 47 s.", "Together these used 93 vCPU-minutes."]}}